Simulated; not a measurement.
{"formula": "TlTbS2", "space_group": "R-3m", "property": "Bader charges", "method": {"name": "r²SCAN+rVV10, with Bader's analysis of the density", "program": "our DFT code", "known_error": "In our tests on ten compounds of lanthanides with 4f in the core, our DFT code's charge on the lanthanide was 0.03 to 0.08 e higher than VASP's, and no other element's differed by more."}, "notes": ["A Bader charge is not an oxidation state: in a salt it's usually smaller, and in an alloy it also counts how the atoms share the space.", "Our own script averages the atoms' charges, and gives any maximum of the density on a bond between two like atoms of a non-metal or metalloid to those atoms.", "The values leave out spin–orbit coupling.", "The remaining notes are on the crystal's structure and ground state.", "Tb is calculated as trivalent, with its 4f electrons held in the core, so their moment and levels are left out. Its PAW file is pslibrary's, regenerated with an added f projector that was set by agreement with VASP.", "The gap in r²SCAN+rVV10 is typically 20 to 30% too narrow, by our tests.", "With spin–orbit coupling a gap in r²SCAN+rVV10 is usually too narrow, so it needn't be nearer the real one than the gap without.", "The ground state's values with spin–orbit coupling are our DFT code's without it, plus the changes that VASP finds in r²SCAN, since our DFT code can't add it with our PAW files that hold 4f electrons in the core."], "caution": "The crystal's structure or ground state is in some doubt; see the notes after the results.", "values": {"mean_charges_e": {"Tl": 0.62, "Tb": 1.94, "S": -1.28}, "mean_basin_volumes_Å3": {"Tl": 29.4, "Tb": 16.1, "S": 29.0}}, "structure": {"cell": {"a": 4.006, "c": 22.365}, "sites": [["Tl", "3a", 0, 0, 0], ["Tb", "3b", 0, 0, 0.5], ["S", "6c", 0, 0, 0.2337]], "relaxed_in": "r²SCAN+rVV10", "starting_structure": "a calculated one from the Materials Project"}, "ground_state": {"method": "r²SCAN+rVV10", "program": "our DFT code", "energy_above_hull_meV_per_atom": 0, "magnetic_order_without_4f_moments": "none"}, "notes_on_the_results": {"notes": ["The remaining notes are on the crystal's structure and ground state.", "The ground state's band edges weren't searched for again with spin–orbit coupling, so its gap with that may be too wide."]}, "run_times": {"this_property": ["Our DFT code, r²SCAN+rVV10 single point with Bader charges (4 atoms, 400 k-points): 10 s on 4 vCPUs (AMD EPYC)."]}}